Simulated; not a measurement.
{"property": "capture of carriers at a defect's level", "host": "wurtzite AlN", "formula": "AlN", "space_group": "P6_3mc", "defect": "Be on a site of Al next to Ge on a site of Al", "symbol": "Be_Al–Ge_Al", "level": "(-1/-2)", "method": "Every value is calculated by DFT, and not measured, in our plane-wave PAW DFT code. Each is under its method's name: the screened hybrid HSE06; DD-r²SCAN, which is r²SCAN with a share of 1/ε∞ = 0.236 of unscreened exact exchange; the middle-range hybrid HISS; or plain r²SCAN, whose gap is too narrow. The cell has 160 sites, on r²SCAN's lattice, with one mean-value k-point and smooth cutoffs centred on 480 eV (HSE06 and HISS) and 510 eV (DD-r²SCAN and r²SCAN). Each charge's start came from a search of many sites, shapes and spins in r²SCAN and HSE06, on an earlier build. HSE06 relaxed those starts. To find two states that a downhill path joins, one charge's structure is then given the other charge and relaxed. Each method relaxed both states at those spins, and followed each along the line through the minima, with closed shells kept unpolarised. Lower electronic states were searched for at both minima's structures, and not at the other points. The points take a looser SCF tolerance than the default, which moved a test's energy by under 0.2 meV. Where the carrier leaves its orbital on the defect, the difference of the two curves is extended as a straight line. Levels have Kumagai and Oba's correction (Phys. Rev. B 89, 195205), and count from that method's own band edges. The ions beyond the cell are added, as a second vibration that a point charge displaces, to the relaxation energies, Huang–Rhys factors, light, barriers and cross-sections. Cross-sections follow Alkauskas, Yan and Van de Walle (Phys. Rev. B 90, 075202), on each method's anharmonic curves. All take HSE06's electron–phonon coupling with the bands within 26 meV of the edge, uncorrected for the cell's charge, and a point charge's Sommerfeld factor at HSE06's harmonic mean mass. That analysis is by our own code. There is no spin–orbit coupling, dispersion term, vibrational entropy or narrowing of the gap by vibrations.", "lab_check": {"result": "This kind missed most of the marks that were set before it was compared with measurements. Only its levels passed. The figures are HSE06's, mostly for Si, Ge and GaN, and no gate oxide or silicon nitride was checked.", "levels": "Passed in HSE06 and DD-r²SCAN, and missed in the other two. 55 of 57 were found, and missed by 0.13 eV on average (10% of the gap), and by up to 0.67. DD-r²SCAN's missed by 0.13, HISS's by 0.18 and r²SCAN's by 0.28. Differences within a host missed by 0.14 eV, which is 90% of their mean size, though those over 0.2 eV had the right sign in 93% of pairs. The only three in oxides (Ga₂O₃ and ZnO) were all about 0.4 eV too shallow (34 to 71% of their depth). HSE06's gaps of GaN and AlN are 8% too narrow, and the other hybrids' 5 to 16% too wide. Oxides' gaps may be further off.", "relaxation_energies": "Missed. 20 were too large by 0.17 eV on average (53% of the measured mean), as an offset and not a factor, and the other hybrids' were larger still. In GaN about 0.07 eV of that comes from how the measured ones are defined. Changes within a host were good to 28%, and those over 0.1 eV had the right sign in 96% of pairs. Ten phonon energies were 37% too low, largely as they leave out the ions beyond the cell.", "light": "Missed. All 16 energies were too low, by 0.45 eV on average (17%; DD-r²SCAN's missed by 12% and HISS's by 11%) and by up to 1.3 in ZnO, though changes over 0.2 eV within a host all had the right sign. Ten widths in GaN were within 11% on average, but their order was unreliable.", "cross_sections": "Missed badly. 30 of 44 got a value. The 16 that release under three times their relaxation energy were off by a median factor of 10, and by up to 10⁵. The other 14 were off by a median factor of about 6,000, and by up to 10¹⁰ or more, nearly all too low, as were all 7 at attractive centres.", "barriers": "Missed. The cross-sections' own had a value for only 11, which missed by 0.02 eV on average, or as much as their size. Of the 16 classical barriers on the curves, 8 were under 0.1 eV, and the rest were 0.12 to 2.3 eV. So a high barrier or a small cross-section here doesn't show that the real capture is slow."}, "known_error": "A random sample, of 69 levels of 25 defects, was repeated in HSE06 in a cell about twice as large, at one k-point. In gaps over 2 eV the levels moved by 0.3% of the gap on average, the relaxation energies by 1.5% of their mean and the barriers by 5% of theirs. In narrower gaps those were 1.3%, 7% and 27%, the last mostly in a few cases. Cross-sections typically moved under twofold, but at worst by over 10⁵ (in Ge). By the later, fuller set of those repeats, about one in nine distances between the minima, and one in seven Huang–Rhys factors, moved by 10% or more. Searching 26 crossings in all coordinates changed their barriers by about 20% of their mean, and lowered 5 by over 0.1 eV. In a small cell, VASP's HSE06 repeated 172 sums of the two relaxation energies to 0.3% of their mean in the wider gaps, and to 0.5% in the narrower. In one more it ended in another electronic state, and was 55% higher. A barrier that rests on an extended curve is rough. Searching 61 defects again, with three times the random moves, found a lower state at 7 of their 183 stable charges (4%).", "definitions": "Q is the mass-weighted distance along the straight line from the higher charge's minimum (x = 0) to the lower's (x = 1). A charge's relaxation energy is its energy at the other's structure above its own minimum. Its phonon energy is from the cell's curvature along Q about that minimum, and its Huang–Rhys factor counts the phonons in its relaxation. A barrier on the curves is the least classical energy at which the two states meet, with the carrier at its band's edge. Tunnelling or a crossing off the line can make a real activation energy far lower, and a repulsive centre's field adds to it. Marcus's is (released − λ)²/4λ, for the mean relaxation energy λ, where the two are within twofold. A capture is inverted if it releases more than the final charge's relaxation energy. Light's energies are vertical ones, between the level and that band's edge. They're given where they lie in the gap and both charges keep the carrier on the defect, and don't show that it glows. A width is at half height, for a Gaussian. It takes one vibration along the line for all those in the cell, and so is narrower than they would give wherever soft and stiff ones both take part. A cross-section is for direct capture by many phonons alone, into one final structure, and is the coefficient over √(3kT/m), with the density-of-states mass. It leaves out capture through excited or hydrogen-like states, other vibrations, Auger capture and light, so a real one can be far larger. The carrier is taken to be in its band, though many oxides trap holes by themselves. A host's atom between the sites, with an empty site beside it, has sometimes just swung aside by about 1 Å, with its bonds whole. A small v is a vacancy.", "notes_with_values_in_HSE06_unless_they_name_another_method": ["Some of these results are doubtful; see the notes after them."], "band_gap_eV": {"HSE06": 5.59, "DD-r²SCAN": 6.65, "HISS": 6.62, "r²SCAN": 4.91}, "level_above_valence_band_eV": {"HSE06": 4.94, "DD-r²SCAN": 5.52, "HISS": 5.45, "r²SCAN": 4.39}, "distance_between_the_minima_u½Å": {"HSE06": 3.6, "DD-r²SCAN": 3.77, "HISS": 3.81, "r²SCAN": 3.51}, "longest_move_of_an_atom_Å": {"HSE06": 0.71, "DD-r²SCAN": 0.73, "HISS": 0.75, "r²SCAN": 0.68}, "part_of_each_relaxation_energy_from_ions_beyond_the_cell_eV": 0.2, "states": [{"charge": -1, "net_spin_μB": 1, "structure_in_HSE06": "One Ge lies on a 4-fold site of Al, with 4 N at 1.95 to 2.00 Å. One Be lies on a 4-fold site of Al, with 4 N at 1.78 to 1.84 Å. Those two atoms are 3.15 Å apart.", "relaxation_energy_eV": {"HSE06": 1.44, "DD-r²SCAN": 1.48, "HISS": 1.54, "r²SCAN": 1.37}, "phonon_energy_meV": {"HSE06": 46, "DD-r²SCAN": 48, "HISS": 49, "r²SCAN": 44}, "Huang_Rhys_factor": {"HSE06": 29.0, "DD-r²SCAN": 29.0, "HISS": 29.0, "r²SCAN": 28.0}}, {"charge": -2, "net_spin_μB": 0, "structure_in_HSE06": "One Ge lies on a 4-fold site of Al, with 3 N at 2.01 to 2.03 Å. One Be lies on a 4-fold site of Al, with 4 N at 1.69 to 1.89 Å. Those two atoms are 3.22 Å apart. Of the host's other atoms, these have drawn together: Al–N from 3.08 to 1.95 Å.", "relaxation_energy_eV": {"HSE06": 1.51, "DD-r²SCAN": 1.7, "HISS": 1.83, "r²SCAN": 1.42}, "phonon_energy_meV": {"HSE06": 59, "DD-r²SCAN": 62, "HISS": 63, "r²SCAN": 58}, "Huang_Rhys_factor": {"HSE06": 24.0, "DD-r²SCAN": 26.0, "HISS": 28.0, "r²SCAN": 23.0}}], "electron_capture": {"reaction": "Be_Al–Ge_Al(-1) + e⁻ → Be_Al–Ge_Al(-2)", "centre": "repulsive", "energy_released_eV": {"HSE06": 0.65, "DD-r²SCAN": 1.13, "HISS": 1.16, "r²SCAN": 0.51}, "Marcus's_barrier_eV": {"HSE06": 0.12, "DD-r²SCAN": 0.03, "HISS": 0.04, "r²SCAN": 0.14}, "absorbed_light_that_frees_the_carrier_eV": {"HSE06": 2.09, "DD-r²SCAN": 2.61, "HISS": 2.7, "r²SCAN": 1.88}, "direct_multiphonon_cross_section_at_300_K_cm²": {"HSE06": 1.5e-19, "DD-r²SCAN": 1.5e-17, "HISS": 4.3e-18, "r²SCAN": 7.9e-20}, "its_range_among_the_hybrids_in_decades": 2.0, "in_HSE06": {"coupling_eV_per_u½Å": 0.11, "coupling_taken_at": "Be_Al–Ge_Al(-2)", "Sommerfeld_factor_at_300_K": 0.0077, "coefficient_at_300_K_cm³_per_s": 3.1e-12, "cross_section_cm²": {"150 K": 1.1e-22, "450 K": 3.2e-18}, "its_activation_energy_near_300_K_eV": 0.23}}, "hole_capture": {"reaction": "Be_Al–Ge_Al(-2) + h⁺ → Be_Al–Ge_Al(-1)", "centre": "attractive", "energy_released_eV": {"HSE06": 4.94, "DD-r²SCAN": 5.52, "HISS": 5.45, "r²SCAN": 4.39}, "barrier_on_the_curves_eV": {"HSE06": "over 2.5", "DD-r²SCAN": "over 2.5", "HISS": "over 2.5", "r²SCAN": "over 2.5"}, "Marcus's_barrier_eV": {"HSE06": 2.03, "DD-r²SCAN": 2.42, "HISS": 2.11, "r²SCAN": 1.61}, "emitted_light_eV": {"HSE06": 3.5, "DD-r²SCAN": 4.04, "HISS": 3.92, "r²SCAN": 3.03}, "its_width_at_0_K_eV": {"HSE06": 0.52, "DD-r²SCAN": 0.52, "HISS": 0.53, "r²SCAN": 0.51}, "doubts_on_the_cross_section": "In HSE06 the capture releases over three times its relaxation energy, where one vibration gives far too little, and other routes usually take over. An attractive centre often captures much faster through its hydrogen-like states.", "direct_multiphonon_cross_section_at_300_K_cm²": {"HSE06": "under 1e-24", "DD-r²SCAN": "under 1e-24", "HISS": "under 1e-24", "r²SCAN": "under 1e-24"}, "in_HSE06": {"coupling_eV_per_u½Å": 0.031, "coupling_taken_at": "Be_Al–Ge_Al(-1)", "Sommerfeld_factor_at_300_K": 32.0}}, "agreement_between_methods": {"the_level_lies": {"in the gap's upper half": "HSE06, DD-r²SCAN, HISS and r²SCAN"}, "the_lower_barrier_on_the_curves_is": {"the electron's": "HSE06, DD-r²SCAN, HISS and r²SCAN"}, "the_electron's_capture_is": {"not inverted": "HSE06, DD-r²SCAN, HISS and r²SCAN"}, "the_hole's_capture_is": {"inverted": "HSE06, DD-r²SCAN, HISS and r²SCAN"}, "range_of_λ_among_the_hybrids_as_percent_of_its_mean": 13}, "atoms_in_HSE06": {"orbital_that_takes_the_carrier": "By Löwdin's projections at x = 0.5 and one k-point, which can make like atoms differ, it has 29% on Ge1 (mostly s), 25% on N1 (mostly p), 10% on N7 (mostly p) and 10% on N6 (mostly p), and 4% on the half of the atoms that is furthest from the defect.", "bonds_and_near_distances_that_change_most_Å_from_-1_to_-2": ["Al3–N1 2.895 → 1.953", "N1–Ge1 1.955 → 2.669", "Al3–N8 1.926 → 2.119", "N1–Be1 1.778 → 1.695", "N1–Al2 1.887 → 1.816", "Al1–N1 1.888 → 1.818"], "columns": "atom | place at x = 0, in Å from the defect's middle | move to x = 1, in Å | moments at x = 0 and 1, in μB | Bader charges likewise", "nearest_atoms": ["Ge1 | 0.00 -0.99 -1.22 | 0.02 0.09 -0.02 | 0.25 0.00 | 1.55 1.07", "Be1 | 0.00 0.99 1.22 | 0.00 -0.02 0.15 | 0.01 0.00 | 1.72 1.72", "N1 | 0.00 -0.71 0.71 | -0.01 -0.01 0.71 | 0.13 0.00 | -2.20 -2.46", "N2 | 0.00 0.98 3.04 | 0.00 0.13 0.14 | 0.01 0.00 | -2.48 -2.47", "N3 | -1.51 1.83 0.60 | 0.01 -0.01 0.01 | 0.00 0.00 | -2.47 -2.47", "N4 | 1.51 1.83 0.59 | -0.01 -0.01 0.01 | 0.00 0.00 | -2.47 -2.47", "N5 | 0.00 0.85 -1.91 | 0.00 0.11 -0.09 | -0.01 0.00 | -2.24 -2.27", "N6 | -1.68 -1.73 -2.02 | 0.05 -0.04 -0.04 | 0.13 0.00 | -2.25 -2.29", "N7 | 1.68 -1.73 -2.02 | -0.04 -0.05 -0.06 | 0.14 0.00 | -2.25 -2.29", "Al1 | 1.54 -1.69 1.18 | -0.02 0.01 0.07 | 0.01 0.00 | 2.48 2.47", "Al2 | -1.54 -1.69 1.18 | 0.01 0.00 0.08 | 0.01 0.00 | 2.48 2.47", "Al3 | 0.00 -0.79 3.60 | 0.00 0.01 -0.23 | 0.01 0.00 | 2.48 2.49", "N8 | 0.00 -0.83 5.53 | 0.00 -0.01 -0.04 | 0.00 0.00 | -2.48 -2.47"]}, "curves_in_HSE06": {"columns": "x | Q in u½Å | the cell's energy in eV above its own minimum, of Be_Al–Ge_Al(-1) | of Be_Al–Ge_Al(-2). Brackets mark a point that the curve leaves out, as one charge's electrons are changing their state there or before it, and a dash one that wasn't obtained.", "points": ["-0.60 | -2.15 | 2.666 | (4.459)", "-0.48 | -1.72 | 1.451 | (3.196)", "-0.35 | -1.24 | 0.625 | (2.297)", "-0.26 | -0.95 | 0.324 | (1.936)", "0.00 | 0.00 | 0.000 | 1.315", "0.17 | 0.60 | 0.065 | 1.094", "0.33 | 1.20 | 0.199 | 0.870", "0.50 | 1.80 | 0.359 | 0.613", "0.67 | 2.40 | 0.557 | 0.342", "0.83 | 3.00 | 0.828 | 0.108", "1.00 | 3.60 | 1.240 | 0.000", "1.20 | 4.33 | 2.127 | 0.280", "1.28 | 4.63 | 2.711 | 0.637", "1.39 | 5.01 | 3.807 | 1.462", "1.49 | 5.35 | 5.229 | 2.676"]}, "host_crystal": {"primitive_cell_Å": ["3.1071 0.0000 0.0000", "-1.5536 2.6908 0.0000", "0.0000 0.0000 4.9789"], "supercell_matrix": [[-4, 0, 0], [1, -2, 2], [2, 5, 0]], "nearest_image_Å": 12.4, "means_over_directions_in_r²SCAN": {"optical_permittivity": 4.24, "static_permittivity": 8.23, "mean_longitudinal_optical_phonon_meV": 113}, "masses_of_one_band_and_valley_in_HSE06": {"electron": {"density_of_states": 0.3, "harmonic_mean": 0.3}, "hole": {"density_of_states": 1.6, "harmonic_mean": 0.64}}}, "notes_on_the_results": {"notes_with_values_in_HSE06_unless_they_name_another_method": ["Be_Al–Ge_Al(-1) is never the lowest charge (a negative U), by at least 0.53 eV: 0 and -2 are equal at 5.18 eV from the valence band's edge.", "This Be_Al–Ge_Al(-2) lies 0.29 eV above the lowest that was found at that charge, and so is metastable. The level between the two charges' lowest states is at 4.66 eV from the valence band's edge.", "In the search for starts this pair at -2 lay above its separated parts at every Fermi level, so there it isn't bound, and would last only while they can't move.", "In HSE06, DD-r²SCAN, HISS and r²SCAN an atom moves by over 0.6 Å, so one straight vibration describes the change only roughly."]}, "run_times": ["HSE06 relaxation and search for lower electronic states in our DFT code, 4 runs (160 atoms): 22 to 42 s each on one H100.", "HSE06 in our DFT code: both charges' relaxations, the points of both curves, and the searches for lower electronic states (160 atoms): 149 s on one H100.", "HSE06 relaxation of the perfect supercell, and band edges in the primitive cell, in our DFT code (160 atoms): 16 s on one H200.", "HSE06 electron–phonon couplings with the band edges in our DFT code (160 atoms): 87 s on one H100.", "DD-r²SCAN in our DFT code: both charges' relaxations, the points of both curves, and the searches for lower electronic states (160 atoms): 195 s on one H100.", "DD-r²SCAN relaxation of the perfect supercell, and band edges in the primitive cell, in our DFT code (160 atoms): 17 s on one H200.", "HISS in our DFT code: both charges' relaxations, the points of both curves, and the searches for lower electronic states (160 atoms): 238 s on one H100.", "HISS relaxation of the perfect supercell, and band edges in the primitive cell, in our DFT code (160 atoms): 34 s on one H200.", "r²SCAN in our DFT code: both charges' relaxations, the points of both curves, and the searches for lower electronic states (160 atoms): 752 s on 32 vCPUs (AMD EPYC 9755).", "r²SCAN relaxation of the perfect supercell, and band edges in the primitive cell, in our DFT code (160 atoms): 12 s on one H200."]}